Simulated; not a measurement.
{"formula": "CaPd2Al3", "space_group": "Cmcm", "property": "electric field gradients and quadrupole couplings", "method": {"name": "r²SCAN", "program": "our DFT code", "known_error": "In our tests on 74 crystals, 83 quadrupole couplings of various elements lay typically 10% from the measured ones, and within 25% four times in five, though small ones can be far off."}, "notes": ["The gradients are for atoms at rest. Vzz is the tensor's principal value of largest size. A coupling is the size of eQVzz/h, for the isotope's tabulated quadrupole moment Q (Stone, IAEA, INDC(NDS)-0833, 2021). A site's number counts its element's sites in the structure's order.", "The gradient at Pd is what is left of large parts that cancel. In our repeats of gradients over 0.3 × 10²¹ V/m² that passed our other checks, our DFT code's and VASP's sizes differed by over a quarter at 3 of 36 sites of Pd and 12 of 55 of Pt."], "caution": "Some of these results are doubtful; see the notes after them.", "structure": {"cell": {"a": 9.887, "b": 8.184, "c": 5.48}, "sites": [["Ca", "4c", 0, 0.152, 0.25], ["Pd", "8e", 0.2856, 0, 0], ["Al", "4c", 0, 0.5451, 0.25], ["Al", "8g", 0.1846, 0.7759, 0.25]], "relaxed_in": "r²SCAN", "starting_structure": "a calculated one from the Alexandria database"}, "values": {"sites": {"Ca": {"Vzz_1e21_V_per_m2": -1.96, "asymmetry": 0.09, "isotope": "43Ca", "quadrupole_coupling_size_MHz": 1.94, "highest_NQR_line_MHz": 0.414}, "Pd": {"Vzz_1e21_V_per_m2": -6.55, "asymmetry": 0.24, "isotope": "105Pd", "quadrupole_coupling_size_MHz": 104, "highest_NQR_line_MHz": 31.0}, "Al1": {"Vzz_1e21_V_per_m2": 2.32, "asymmetry": 0.96, "Vzz_axis": "along b", "isotope": "27Al", "quadrupole_coupling_size_MHz": 8.23, "highest_NQR_line_MHz": 2.19}, "Al2": {"Vzz_1e21_V_per_m2": -2.95, "asymmetry": 0.54, "Vzz_axis": "at 35° to its shortest bond (to Pd)", "isotope": "27Al", "quadrupole_coupling_size_MHz": 10.5, "highest_NQR_line_MHz": 2.99}}}, "ground_state": {"method": "r²SCAN", "program": "our DFT code", "energy_above_hull_meV_per_atom": 71, "magnetic_order": "none"}, "notes_on_the_results": {"notes": ["By Löwdin's projections, Al1's p orbital along the axis of Vzz holds 0.72 electrons, and the two across it 0.82 each on average; Al2's p orbital along the axis of Vzz holds 0.85 electrons, and the two across it 0.73 each on average. These counts move charge from anions to cations, so they compare only between sites with like neighbours, and to about 0.03 electron. In our tests an imbalance of under 0.2 electron followed the gradient poorly.", "At Ca and Pd, a coarser mesh of k-points may change the gradient by up to a quarter, or by 0.04 × 10²¹ V/m² where it is small.", "Where the asymmetry is near 1, Vzz's sign and axis say little.", "The remaining notes are on the crystal's structure and ground state.", "The crystal lies 71 meV per atom above another structure of this formula, a measured one (COD 1552428) in space group P6/mmm."]}, "run_times": {"this_property": ["Our DFT code, r²SCAN single point with electric field gradients, 2 runs (12 atoms): 12 s (420 k-points) and 15 s (900 k-points) on 16 vCPUs (Intel Xeon).", "Our DFT code, r²SCAN single point (12 atoms, 420 k-points): 16 s on 16 vCPUs (Intel Xeon).", "Together these used 11 vCPU-minutes."]}}